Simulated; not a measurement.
{"formula": "CsH5P2O6", "space_group": "C2/c", "property": "Seebeck coefficient against doping and temperature", "of": {"carriers": "holes"}, "method": {"name": "Boltzmann equation at a constant relaxation time, on HSE06's bands with spin–orbit coupling", "program": "The DFT code and BoltzTraP2 26.3.1", "known_error": "In our only tests with gaps over 1 eV in r²SCAN, on three oxides and TiCoSb, whose gaps reach 2.2 eV, it fell short of all 14 measured coefficients, typically by a third. Our tests had bands that were fitted to HSE06's levels at fewer k-points."}, "notes": ["Each mass is that of one parabolic band with as many holes and the same conductivity or Seebeck coefficient.", "The values without an axis are for grains of all orientations side by side. In so low a symmetry the axes are the conductivity's principal ones, which are found anew at each doping and temperature.", "While one sign of carrier conducts, the coefficient depends on how the relaxation time changes with energy, and not on its length. The second set of values has scattering in proportion to the density of states, which in doped crystals missed measurements by more, nearly always falling short, and sometimes had the wrong sign.", "Doping only moves the Fermi level in the static crystal's bands, which is crude at 10²¹ per cm³. Phonon drag and polarons are left out, and whether the crystal can be so doped or so heated isn't calculated.", "The remaining notes are on the crystal's structure and ground state.", "The gap in r²SCAN is typically 20 to 30% too narrow, by our tests."], "caution": "Some of these results are doubtful; see the notes after them.", "structure": {"cell": {"a": 10.235, "b": 12.148, "c": 6.894, "beta": 119.06}, "sites": [["Cs", "4e", 0, 0.182, 0.25], ["H", "4e", 0, 0.9011, 0.25], ["H", "8f", 0.1396, 0.3449, 0.8696], ["H", "8f", 0.1879, 0.4325, 0.404], ["P", "8f", 0.2329, 0.4049, 0.0609], ["O", "8f", 0.1129, 0.0984, 0.9245], ["O", "8f", 0.1712, 0.4742, 0.518], ["O", "8f", 0.225, 0.3587, 0.2572]], "relaxed_in": "r²SCAN", "starting_structure": "a calculated one from the Materials Cloud three-dimensional crystals database, as copied in the data set Massive Atomic Diversity"}, "values": {"net_doping_per_cm3": [1e+18, 1e+19, 1e+20, 1e+21], "seebeck_coefficient_microvolt_per_K": {"300 K": [760, 562, 364, 170], "600 K": [811, 613, 414, 215], "900 K": [837, 638, 440, 240]}, "seebeck_coefficient_with_scattering_by_density_of_states_microvolt_per_K": {"300 K": [738, 540, 344, 159], "600 K": [791, 593, 394, 194], "900 K": [817, 619, 420, 220]}, "seebeck_coefficient_by_axis_microvolt_per_K": {"best conducting": {"300 K": [755, 556, 358, 162], "600 K": [802, 604, 405, 205], "900 K": [827, 628, 430, 230]}, "second": {"300 K": [773, 575, 378, 192], "600 K": [835, 636, 438, 239], "900 K": [860, 662, 463, 264]}, "third": {"300 K": [801, 602, 406, 212], "600 K": [831, 632, 434, 230], "900 K": [853, 654, 456, 255]}}, "conductivity_over_relaxation_time_1e18_per_ohm_m_s": {"300 K": [0.0041, 0.041, 0.4, 3.9], "600 K": [0.0034, 0.034, 0.33, 3.2], "900 K": [0.0026, 0.026, 0.26, 2.5]}, "conductivity_over_relaxation_time_by_axis_1e18_per_ohm_m_s": {"best conducting": {"300 K": [0.0093, 0.093, 0.92, 8.8], "600 K": [0.0072, 0.072, 0.72, 6.8], "900 K": [0.0054, 0.053, 0.53, 5.0]}, "second": {"300 K": [0.0024, 0.024, 0.24, 2.4], "600 K": [0.0024, 0.024, 0.24, 2.3], "900 K": [0.002, 0.02, 0.2, 2.0]}, "third": {"300 K": [0.00047, 0.0047, 0.047, 0.52], "600 K": [0.00049, 0.0049, 0.049, 0.5], "900 K": [0.00041, 0.0041, 0.041, 0.4]}}, "fermi_level_below_the_valence_band_top_eV": {"300 K": [-0.17, -0.11, -0.05, 0.02], "600 K": [-0.39, -0.27, -0.15, -0.02], "900 K": [-0.62, -0.45, -0.27, -0.08]}, "conductivity_mass_in_electron_masses": {"300 K": [6.9, 6.9, 7.0, 7.2], "600 K": [8.4, 8.4, 8.4, 8.8], "900 K": [11, 11, 11, 11]}, "seebeck_mass_in_electron_masses": {"300 K": [7.9, 7.9, 7.9, 7.4], "600 K": [5.9, 5.9, 5.8, 5.5], "900 K": [4.8, 4.8, 4.7, 4.5]}, "highest_power_factor_over_relaxation_time_1e10_W_per_m_K2_s": {"300 K": 11, "600 K": 15, "900 K": 14}, "doping_at_that_power_factor_per_cm3": {"300 K": 1e+21, "600 K": 1e+21, "900 K": 1e+21}, "seebeck_coefficient_at_that_power_factor_microvolt_per_K": {"300 K": 170, "600 K": 215, "900 K": 240}, "gap_of_these_bands_eV": 8.21}, "ground_state": {"method": "r²SCAN", "program": "dft", "energy_above_hull_meV_per_atom": 19, "magnetic_order": "none"}, "notes_on_the_results": {"notes": ["The holes are so heavy that they may hop rather than move in bands, which the calculation assumes.", "HSE06's levels were calculated at every k-point. A rough fit to them, from r²SCAN's bands, served only to choose the first of those k-points.", "The bands have a gap of 8.21 eV.", "Within 0.3 eV of their top, the valence bands have maxima at Γ (one valley), at Γ (one valley, 0.04 eV lower), at the zone-boundary point k = (0, 1, 0) (one valley, 0.17 eV lower) and at Γ (one valley, 0.22 eV lower). Here k is in the reciprocal axes of the conventional cell. Valleys with a barrier of under 15 meV between them count as one. Where two bands cross, the interpolation can make the crossing look like a valley.", "The sums count the calculated bands' states within 1.2 eV of the band edges, with BoltzTraP2's limit on the Fermi function's argument (fd._FD_XMAX) set to 60. For the second set, our script finds the mean squared velocity at each energy in bins of 0.005 meV, on up to eight randomly shifted k-meshes.", "BoltzTraP2 interpolated the bands from 130 k-points that symmetry leaves distinct, and misses further points near the edges by about 1 meV. As a check, the sums were repeated with those further points in the interpolation, with other random shifts. That changes the given tables of Seebeck coefficients and conductivities by 1% or less, with a coefficient's size taken as at least 86 μV/K and at most 500.", "The highest power factor is sought among the dopings of 10¹⁷ to 10²¹ per cm³ that give the coefficient the carriers' own sign, and leave the Fermi level within 0.5 eV of the gap. At 300, 600 and 900 K it is still rising at one of those limits."]}, "run_times": {"this_property": ["r²SCAN+SOC single point with band energies, 5 runs (28 atoms, 36 k-points): from 15 s (bands at 6 k-points) to 41 s (bands at 62 k-points) on 16 vCPUs (AMD EPYC), summing to 2.3 min.", "Gaussian-process model of a hybrid's correction to the bands, 4 runs: 2 to 3 s each on 4 vCPUs (AMD EPYC), summing to 9 s.", "HSE06+SOC single point with band energies, 3 runs (28 atoms, 12 k-points, light settings): from 68 s (bands at 12 k-points) to 2.5 min (bands at 18 k-points) on 16 vCPUs (AMD EPYC), summing to 5.2 min.", "HSE06+SOC single point with band energies, 2 runs (28 atoms, 12 k-points, light settings): 28 min (bands at 81 k-points) and 36 min (bands at 82 k-points) on 16 vCPUs (Intel Xeon).", "BoltzTraP2, band interpolation and Boltzmann transport, 2 runs (28 atoms, 20 bands): 40 s (158 irreducible k-points) and 47 s (130 irreducible k-points) on 4 vCPUs (AMD EPYC).", "BoltzTraP2, band interpolation and search for valleys (28 atoms, 20 bands, 130 irreducible k-points): 4 s on 4 vCPUs (AMD EPYC).", "Together these used 19 vCPU-hours."]}}